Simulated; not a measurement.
{"material": "amorphous Ge₀.₇Si₀.₃O₂ on Ge₇Sn", "family": "amorphous insulators on silicon, germanium and other cubic channels", "design": {"channel": "Ge7Sn", "host": "Ge", "guest": "Si", "share": 0.3, "nitrogen": 0}, "what": "one cell of amorphous Ge₀.₇Si₀.₃O₂", "formula": "Ge26O74Si11", "method": "Quenched from the melt with the learned potential PET-MAD, which also gave the vibrations, and relaxed with its cell in r²SCAN (our DFT code). The gap with vibrations is from one snapshot, so its difference from the gap at rest is noisy. A gap is at Γ. It passes over one filled level for every 20 anions, and up to as many empty ones that are spread over fewer than ten atoms. The optical permittivity is from r²SCAN in VASP.", "check_against_measurements": {"summary": "This method failed its check, against internal photoemission from one group on 12 channels and photoemission from seven groups on silicon. Between channels, a change in the insulator's conduction edge over the channel's valence edge was 0.68 eV off (root mean square), where 0.5 was allowed and predicting no change gives 0.70. A change of insulator was 0.69 eV off for electrons, against 0.64, and 0.87 for holes, against 0.92. Without silica, both were about twice as far off as predicting no change. Against internal photoemission, the conduction edges of insulators other than silica lay 0.5 eV too low on silicon, on average, and 0.5 eV too high on germanium. Barriers for holes were 0.7 eV too high on average, and Al₂O₃'s and HfO₂'s on silicon 0.9 to 2.3 eV too high. Nine of the alloy channels weren't compared, SiGe among them. The channel's gap, which the barrier for electrons subtracts, is unchecked, as are the density, the permittivity and the bonds.", "properties": {}}, "caveats": ["By our own rule, a cell is partly crystallised if its cations' strongest Bragg peak is over half a perfect crystal's. Glassy ones have 0.15 to 0.4 of it, and some lie between.", "The hybrid's gaps of these glasses can miss those of real films by about 2 eV either way. Silica's is 9.9 eV against a measured 8.9 (Afanas'ev and Stesmans, 2000)."], "quench_ps": 13.8, "partly_crystallised": false, "density_g_cm3": 3.167, "optical_permittivity_zz": 2.358, "gap_ev": {"r2scan": 3.927, "hse06": 5.146, "dielectric_dependent_pbe0": 7.78, "dielectric_dependent_pbe0_with_vibrations": 7.212}, "cations": {"Ge": {"anions_around": 4.077, "median_bond_angstrom": 1.748}, "Si": {"anions_around": 4.0, "median_bond_angstrom": 1.625}}, "largest_force_left_ev_angstrom": 0.045, "structure_from_learned_potential": {"lattice_angstrom": [[12.194, 0.0, 0.0], [0.0, 12.194, 0.0], [0.0, 0.0, 12.194]], "sites_fractional": [["Si", 0.8068, 0.7915, 0.5916], ["O", 0.509, 0.0767, 0.3544], ["O", 0.4841, 0.6243, 0.8778], ["Ge", 0.004, 0.611, 0.0929], ["Ge", 0.1635, 0.2834, 0.6028], ["Si", 0.2285, 0.5358, 0.7538], ["O", 0.2775, 0.5242, 0.2387], ["Ge", 0.9855, 0.8556, 0.1772], ["Ge", 0.207, 0.7795, 0.7302], ["O", 0.1178, 0.9977, 0.3872], ["Ge", 0.9342, 0.5021, 0.3463], ["O", 0.4264, 0.0898, 0.1628], ["O", 0.168, 0.7649, 0.5907], ["Ge", 0.4871, 0.2757, 0.9046], ["Ge", 0.7144, 0.1993, 0.5608], ["Ge", 0.6174, 0.661, 0.622], ["O", 0.1229, 0.8947, 0.1978], ["O", 0.3266, 0.8585, 0.7282], ["Ge", 0.4543, 0.7631, 0.1913], ["O", 0.5374, 0.4094, 0.8613], ["O", 0.7237, 0.5272, 0.8822], ["O", 0.93, 0.7934, 0.6385], ["O", 0.8861, 0.618, 0.4139], ["Ge", 0.2197, 0.3081, 0.8544], ["O", 0.3119, 0.736, 0.1829], ["O", 0.383, 0.3301, 0.1275], ["Ge", 0.999, 0.8999, 0.7011], ["O", 0.9565, 0.5377, 0.2076], ["O", 0.9673, 0.751, 0.0792], ["O", 0.6205, 0.2817, 0.3102], ["O", 0.3553, 0.5771, 0.0449], ["O", 0.6685, 0.333, 0.5238], ["O", 0.7221, 0.8853, 0.6309], ["O", 0.6235, 0.4984, 0.3654], ["Si", 0.4791, 0.6134, 0.0101], ["Si", 0.4365, 0.0049, 0.2669], ["O", 0.2359, 0.3803, 0.5246], ["O", 0.1443, 0.1769, 0.5135], ["O", 0.2301, 0.6592, 0.8037], ["O", 0.1949, 0.7993, 0.3765], ["Ge", 0.694, 0.3786, 0.3896], ["O", 0.5806, 0.6897, 0.4872], ["O", 0.5709, 0.535, 0.6693], ["O", 0.5907, 0.2881, 0.0141], ["Si", 0.2423, 0.7364, 0.4821], ["Ge", 0.1544, 0.0365, 0.5194], ["O", 0.9079, 0.9756, 0.1621], ["O", 0.5607, 0.7643, 0.7034], ["O", 0.7067, 0.1284, 0.4309], ["O", 0.0571, 0.994, 0.6126], ["Ge", 0.8995, 0.0894, 0.8351], ["O", 0.3471, 0.286, 0.9192], ["O", 0.147, 0.6191, 0.0921], ["Ge", 0.6663, 0.1536, 0.0677], ["O", 0.5069, 0.7328, 0.0616], ["O", 0.8935, 0.3967, 0.7986], ["Si", 0.6003, 0.8918, 0.6828], ["O", 0.2413, 0.607, 0.4553], ["O", 0.2292, 0.2458, 0.7257], ["O", 0.9344, 0.7908, 0.2925], ["O", 0.5217, 0.187, 0.8027], ["O", 0.1488, 0.5421, 0.6477], ["O", 0.2909, 0.004, 0.5488], ["Ge", 0.9223, 0.0958, 0.0852], ["O", 0.6052, 0.9577, 0.7964], ["O", 0.3642, 0.7838, 0.509], ["O", 0.0156, 0.1939, 0.1296], ["O", 0.8474, 0.2363, 0.6035], ["O", 0.5655, 0.5218, 0.0568], ["Ge", 0.6377, 0.0968, 0.8099], ["Ge", 0.6505, 0.4385, 0.978], ["Ge", 0.3379, 0.1986, 0.174], ["Si", 0.6228, 0.148, 0.3277], ["O", 0.8353, 0.3968, 0.356], ["O", 0.8913, 0.966, 0.7658], ["Ge", 0.8531, 0.4672, 0.9164], ["Si", 0.8399, 0.7317, 0.3612], ["O", 0.0561, 0.4685, 0.4155], ["Ge", 0.9299, 0.2948, 0.704], ["O", 0.771, 0.1517, 0.8397], ["Ge", 0.3743, 0.8983, 0.5973], ["O", 0.9874, 0.184, 0.7743], ["O", 0.1511, 0.3626, 0.1321], ["O", 0.7597, 0.6708, 0.6267], ["Ge", 0.484, 0.5222, 0.7798], ["O", 0.6496, 0.1055, 0.2027], ["O", 0.0395, 0.3505, 0.631], ["Ge", 0.2726, 0.3867, 0.2082], ["O", 0.8104, 0.8108, 0.4612], ["O", 0.0975, 0.8475, 0.7913], ["O", 0.6529, 0.1178, 0.6572], ["O", 0.6109, 0.0757, 0.966], ["O", 0.497, 0.8926, 0.2303], ["O", 0.2239, 0.1546, 0.1001], ["O", 0.8063, 0.1769, 0.0713], ["Si", 0.2693, 0.6163, 0.1395], ["O", 0.4971, 0.6615, 0.2804], ["O", 0.1204, 0.2585, 0.9436], ["O", 0.2829, 0.2674, 0.2944], ["Ge", 0.1612, 0.5015, 0.509], ["Si", 0.1894, 0.915, 0.3118], ["Ge", 0.6132, 0.639, 0.3581], ["O", 0.9627, 0.0496, 0.9566], ["O", 0.7825, 0.3922, 0.0224], ["O", 0.508, 0.9432, 0.5999], ["O", 0.3549, 0.4966, 0.7259], ["O", 0.3114, 0.9702, 0.2992], ["O", 0.7266, 0.7024, 0.2952], ["O", 0.1854, 0.4471, 0.843], ["O", 0.9607, 0.5449, 0.9717], ["Si", 0.1263, 0.2427, 0.0764]]}, "structure_after_r2scan": {"lattice_angstrom": [[12.119, -0.263, -0.223], [-0.263, 12.216, 0.296], [-0.223, 0.296, 11.991]], "sites_fractional": [["Si", 0.8145, 0.794, 0.591], ["O", 0.5122, 0.0661, 0.3532], ["O", 0.485, 0.6196, 0.8749], ["Ge", 0.9984, 0.6161, 0.0859], ["Ge", 0.1633, 0.2837, 0.6069], ["Si", 0.2276, 0.5331, 0.7591], ["O", 0.2743, 0.5332, 0.2404], ["Ge", 0.9782, 0.8534, 0.1743], ["Ge", 0.215, 0.7775, 0.7329], ["O", 0.1253, 0.0047, 0.3838], ["Ge", 0.9246, 0.502, 0.3432], ["O", 0.435, 0.112, 0.1585], ["O", 0.1713, 0.7692, 0.5906], ["Ge", 0.486, 0.2592, 0.9042], ["Ge", 0.7113, 0.2016, 0.5604], ["Ge", 0.6253, 0.656, 0.6233], ["O", 0.1137, 0.9079, 0.1909], ["O", 0.3393, 0.8555, 0.7283], ["Ge", 0.4535, 0.771, 0.177], ["O", 0.525, 0.4024, 0.8667], ["O", 0.7144, 0.5261, 0.8748], ["O", 0.9404, 0.8031, 0.6362], ["O", 0.8702, 0.6073, 0.4149], ["Ge", 0.2191, 0.2971, 0.8693], ["O", 0.3096, 0.7444, 0.1646], ["O", 0.3666, 0.3503, 0.1153], ["Ge", 0.0123, 0.9055, 0.7056], ["O", 0.9466, 0.5422, 0.2027], ["O", 0.9635, 0.7553, 0.0718], ["O", 0.6111, 0.2756, 0.3004], ["O", 0.3534, 0.5798, 0.0439], ["O", 0.661, 0.3322, 0.5171], ["O", 0.7324, 0.8861, 0.627], ["O", 0.6123, 0.495, 0.342], ["Si", 0.4801, 0.6111, 0.0099], ["Si", 0.4373, 0.0096, 0.254], ["O", 0.2336, 0.3902, 0.5317], ["O", 0.1587, 0.1846, 0.5102], ["O", 0.234, 0.6543, 0.8096], ["O", 0.1906, 0.8049, 0.3705], ["Ge", 0.6824, 0.3775, 0.3782], ["O", 0.5889, 0.6766, 0.4833], ["O", 0.5713, 0.5294, 0.6715], ["O", 0.5859, 0.2772, 0.0209], ["Si", 0.2404, 0.7421, 0.4806], ["Ge", 0.1669, 0.044, 0.5168], ["O", 0.8901, 0.9639, 0.1687], ["O", 0.5694, 0.758, 0.698], ["O", 0.7113, 0.1322, 0.4327], ["O", 0.0732, 0.005, 0.618], ["Ge", 0.9041, 0.0848, 0.8416], ["O", 0.3465, 0.2498, 0.9267], ["O", 0.1421, 0.6199, 0.0819], ["Ge", 0.6642, 0.1489, 0.0676], ["O", 0.5144, 0.7309, 0.0564], ["O", 0.8876, 0.4019, 0.7936], ["Si", 0.6112, 0.8875, 0.6795], ["O", 0.2345, 0.6134, 0.4586], ["O", 0.2226, 0.2423, 0.7372], ["O", 0.9406, 0.7762, 0.2928], ["O", 0.5276, 0.1869, 0.7968], ["O", 0.1398, 0.5423, 0.6542], ["O", 0.3036, 0.0103, 0.5454], ["Ge", 0.9148, 0.089, 0.0945], ["O", 0.6144, 0.9474, 0.7963], ["O", 0.3657, 0.7898, 0.5052], ["O", 0.0108, 0.1818, 0.1502], ["O", 0.8451, 0.24, 0.6063], ["O", 0.5657, 0.5181, 0.0591], ["Ge", 0.6363, 0.0895, 0.8095], ["Ge", 0.6433, 0.437, 0.9785], ["Ge", 0.3481, 0.2167, 0.1807], ["Si", 0.6245, 0.1434, 0.3265], ["O", 0.8243, 0.3935, 0.3465], ["O", 0.9071, 0.9655, 0.7705], ["Ge", 0.8449, 0.4689, 0.9092], ["Si", 0.8368, 0.7262, 0.3597], ["O", 0.0479, 0.4724, 0.4161], ["Ge", 0.9287, 0.2989, 0.7088], ["O", 0.7743, 0.1397, 0.839], ["Ge", 0.3822, 0.9004, 0.5939], ["O", 0.9886, 0.1921, 0.7882], ["O", 0.1417, 0.357, 0.1604], ["O", 0.7684, 0.6724, 0.6356], ["Ge", 0.4808, 0.5192, 0.7787], ["O", 0.6591, 0.0994, 0.2068], ["O", 0.0397, 0.3481, 0.6294], ["Ge", 0.2739, 0.3955, 0.217], ["O", 0.8128, 0.806, 0.4568], ["O", 0.1117, 0.8452, 0.7953], ["O", 0.6478, 0.1151, 0.6558], ["O", 0.6056, 0.0694, 0.9659], ["O", 0.4923, 0.9051, 0.2039], ["O", 0.2214, 0.1571, 0.1371], ["O", 0.8059, 0.1742, 0.0649], ["Si", 0.2664, 0.6214, 0.132], ["O", 0.4883, 0.6744, 0.2811], ["O", 0.1212, 0.2557, 0.9663], ["O", 0.3169, 0.2827, 0.3076], ["Ge", 0.1533, 0.5051, 0.5148], ["Si", 0.1874, 0.9238, 0.3054], ["Ge", 0.609, 0.6359, 0.3498], ["O", 0.9629, 0.0445, 0.9704], ["O", 0.7769, 0.3904, 0.0203], ["O", 0.5193, 0.9413, 0.593], ["O", 0.3501, 0.5012, 0.719], ["O", 0.3123, 0.974, 0.2865], ["O", 0.7223, 0.7053, 0.2862], ["O", 0.1969, 0.4383, 0.8538], ["O", 0.9517, 0.5538, 0.9627], ["Si", 0.1225, 0.2388, 0.1025]]}, "run_times": ["r²SCAN and HSE06 on the channel's crystal in our DFT code (8 atoms): 55 s on 16 vCPUs (Intel Xeon).", "melt, quench and vibrations of the glass with PET-MAD, 6 runs (111 atoms): 1,515 to 1,641 s each on 4 vCPUs (AMD EPYC).", "r²SCAN relaxation of the glass in our DFT code, 6 runs (111 atoms): 100 to 684 s each on 16 vCPUs (AMD EPYC).", "levels of the glass in our DFT code, once with HSE06 and twice with dielectric-dependent PBE0, 6 runs (111 atoms): 326 to 715 s each on 16 vCPUs (AMD EPYC, Intel Xeon).", "melt and quench of the insulator on the channel with PET-MAD, 10 runs (254 atoms): 689 to 1,844 s each on 16 vCPUs (AMD EPYC, Intel Xeon).", "r²SCAN relaxation of the stack in our DFT code, 10 runs (254 atoms): 304 to 1,324 s each on 16 vCPUs (AMD EPYC, Intel Xeon)."]}